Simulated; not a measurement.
{"formula": "Ca2PtScO6", "space_group": "P2_1/c", "property": "a calculation that gave no result", "of": {"calculation": "the phonons' Boltzmann equation", "settings": {"functional": "r2SCAN", "temperature": 300, "grain": 100}}, "method": {"name": "the phonons' Boltzmann equation, for the crystal as relaxed in r²SCAN", "program": "dft"}, "notes": ["The remaining notes are on the crystal's structure and ground state.", "Without a U, r²SCAN can turn an insulating oxide or halide with moments into a metal.", "r²SCAN can give a metal moments that are too large, or that the real one lacks, and can choose the wrong order."], "caution": "The crystal's structure or ground state is in some doubt; see the notes after the results.", "structure": {"cell": {"a": 5.45, "b": 5.619, "c": 9.486, "beta": 124.8}, "sites": [["Ca", "4e", 0.2362, 0.0551, 0.7501], ["Pt", "2a", 0, 0, 0], ["Sc", "2d", 0.5, 0, 0.5], ["O", "4e", 0.1414, 0.2094, 0.4497], ["O", "4e", 0.2432, 0.6979, 0.4502], ["O", "4e", 0.3387, 0.0307, 0.2434]], "relaxed_in": "r²SCAN", "starting_structure": "a calculated one from the Alexandria database"}, "ground_state": {"method": "r²SCAN", "program": "dft", "energy_above_hull_meV_per_atom": 17, "magnetic_order": "ferromagnetic"}, "notes_on_the_results": {"notes": ["The conductivity isn't settled, since in 18 of the 35 pairs of displaced supercells the electrons settled with other magnetic moments than the crystal's at rest. The supercells have other k-points and another smearing than the ground state, which can change a metal's moments too.", "The remaining notes are on the crystal's structure and ground state.", "The moments vanish in a run with spin–orbit coupling, so the magnetic order that is given may exist only without it."]}, "run_times": {"this_calculation": ["Drawing of randomly displaced supercells: 2 s on 4 vCPUs (AMD EPYC).", "r²SCAN single point, 74 runs (spin-polarised): from 45 s (60 atoms, 30 k-points) to 4.0 min (100 atoms, 48 k-points) on 16 vCPUs (AMD EPYC), summing to 2.3 h.", "Together these used 36 vCPU-hours."]}}